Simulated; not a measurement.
{"formula": "Cu(OH)F", "space_group": "P2_1/c", "property": "surface energy and band edges", "of": {"face": "(1 1 -1)", "termination": "F, with Cu at 0.41 Å beneath it as cut"}, "method": {"name": "r²SCAN+rVV10 on a slab, with HSE06 for the band edges that are marked so", "program": "dft", "known_error": "Magnets with a gap are untested, and on ten faces of other crystals ionisation energies were on average 0.8 eV too low in r²SCAN and 0.4 eV off in HSE06, and up to 1.7 and 1.1 too low."}, "notes": ["The slab was started in the crystal's magnetic order, and no other was tried at the face.", "The band edges are the crystal's own, and leave out the face's states in the gap.", "Layers, chains or molecules can stay where the learned potential left them, with forces under the limit, so the outer atoms' moves are unsure.", "The moments are sizes, for each element's outermost atoms, however deep those lie. Each is within a sphere whose radius is about 0.4 of its atom's shortest bond, so a change in that bond at the face changes the value by that alone.", "The cut breaks 13.9 Cu–F (2.33 to 2.36 Å) and 4.6 Cu–O (1.95 Å) bonds per nm², for the two new faces together.", "The slab's atoms weren't shaken in DFT, so any distortion that orders the orbitals at the face may have been missed. In our tests with a U on six faces whose ions have a choice of orbitals, shaking lowered two surface energies, by 12 and 23%.", "The slab is bare and stoichiometric. A learned potential (PET-OMat) chose its cut and starting positions, from which r²SCAN+rVV10 relaxed it, with its middle held. A reconstruction may have been missed.", "The remaining notes are on the crystal's structure and ground state.", "Without a U, the gap in r²SCAN+rVV10 of a compound with moments on an open d shell can be several times too narrow.", "r²SCAN+rVV10 can choose the wrong magnetic order, or give one to a crystal that really has none."], "values": {"surface_energy_J_per_m2": 0.66, "ionisation_energy_eV": 6.7, "electron_affinity_eV": 5.21, "ionisation_energy_hse06_eV": 8.05, "electron_affinity_hse06_eV": 3.8, "gap_at_face_eV": 1.3, "empty_surface_states_below_conduction_bottom_eV": 0.19, "tensile_surface_stress_averaged_over_directions_N_per_m": -0.1, "outer_atoms_move_out_from_slab_middle_A": {"F": -0.1}, "moment_within_spheres_of_topmost_atoms_μB": {"Cu": 0.69}, "their_moment_within_spheres_in_the_crystal_μB": {"Cu": 0.71}}, "structure": {"cell": {"a": 5.039, "b": 6.309, "c": 5.291, "beta": 113.61}, "sites": [["Cu", "4e", 0.01, 0.1208, 0.2428], ["O", "4e", 0.174, 0.6383, 0.6613], ["H", "4e", 0.3891, 0.6368, 0.7494], ["F", "4e", 0.2722, 0.1127, 0.6275]], "relaxed_in": "r²SCAN+rVV10", "starting_structure": "a measured one from the Crystallography Open Database", "slab": {"atoms": 80, "thickness_A": 17.8, "surface_cell": {"a": 5.66, "b": 8.07, "gamma": 108.8}}}, "ground_state": {"method": "r²SCAN+rVV10", "program": "dft", "energy_above_hull_meV_per_atom": 5, "magnetic_order": "antiferromagnetic"}, "notes_on_the_results": {"notes": ["The remaining notes are on the crystal's structure and ground state.", "The crystal lies 5 meV per atom above another structure of this formula, one from our own calculations in space group P2_12_12_1."]}, "run_times": {"this_property": ["The learned potential PET-OMat, first guess at the structure, which DFT may not use (16 atoms): 8 s on 4 vCPUs (Intel Xeon).", "The learned potential PET-OMat, screening and relaxations of candidate slabs, 4 runs: from 2.1 min (at most 96 atoms, 1 face) to 11 min (at most 96 atoms, 13 faces) on 16 vCPUs (AMD EPYC), summing to 19 min.", "r²SCAN+rVV10 relaxation in a fixed cell, 8 runs (spin-polarised, cell with vacuum): from 29 s (32 atoms, 16 k-points, 5 steps) to 53 s (48 atoms, 16 k-points, 4 steps) on 16 vCPUs (AMD EPYC), summing to 5.8 min.", "r²SCAN+rVV10 single point, 14 runs (spin-polarised): from 12 s (16 atoms, 84 k-points) to 68 s (80 atoms, 12 k-points, cell with vacuum) on 16 vCPUs (AMD EPYC), summing to 6.3 min.", "r²SCAN+rVV10 single point (16 atoms, 4×4×4 k-mesh, spin-polarised): 15 s on 4 vCPUs (AMD EPYC).", "r²SCAN+rVV10 single point with band energies, 4 runs (spin-polarised, cell with vacuum): from 68 s (48 atoms, 16 k-points, bands at 38 k-points) to 2.6 min (80 atoms, 12 k-points, bands at 29 k-points) on 16 vCPUs (AMD EPYC), summing to 7.1 min.", "r²SCAN+rVV10 single point with band energies (16 atoms, 48 k-points, bands at 1 k-point, spin-polarised): 16 s on 4 vCPUs (AMD EPYC).", "HSE06 single point with band energies (16 atoms, 48 k-points, bands at 2 k-points, spin-polarised): 71 s on 16 vCPUs (AMD EPYC).", "HSE06 single point, 4 runs (spin-polarised, cell with vacuum): from 69 s (32 atoms, 9 k-points) to 2.2 min (48 atoms, 6 k-points) on 16 vCPUs (AMD EPYC), summing to 6.1 min.", "Together these used 12 vCPU-hours.", "These runs were for 4 cuts of its faces together."]}}